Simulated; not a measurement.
{"formula": "SrSmCuSe2S", "space_group": "Cmcm", "property": "effective masses", "method": {"name": "r²SCAN without spin–orbit coupling or phonons, as the bare bands' conductivity masses, averaged over each edge's carriers at 300 K", "program": "Our DFT code and BoltzTraP2 26.3.1", "known_error": "We have no test with 4f electrons in the core, and in our tests against HSE06 with spin–orbit coupling, r²SCAN's mean masses were 8% off for the electrons of 12 semiconductors and 13% off for the holes of nine, which were mostly too light."}, "notes": ["A carrier's mass is the harmonic mean over directions.", "The distance to the next band is the least at one k-point, among the states within 0.1 eV of the edge.", "Real 4f levels, which are left out, can lie within the gap, and then take the place of a band edge.", "Coordinates of k are in the reciprocal axes of the conventional cell.", "The remaining notes are on the crystal's structure and ground state.", "Sm is calculated as trivalent, with its 4f electrons held in the core, so their moment and levels are left out. Its PAW file is pslibrary's, regenerated with an added f projector that was set by agreement with VASP.", "Sm's empty 4f level may really lie below the conduction band, and narrow the gap.", "r²SCAN puts Cu's and Ag's filled d levels too high, so such a compound's gap is typically 0.6 to 1.1 eV too narrow, and can close."], "structure": {"cell": {"a": 4.078, "b": 13.425, "c": 10.512}, "sites": [["Sr", "4c", 0, 0.2615, 0.25], ["Sm", "4a", 0, 0, 0], ["Cu", "4c", 0, 0.5254, 0.25], ["Se", "8f", 0, 0.3568, 0.5707], ["S", "4c", 0, 0.9282, 0.25]], "relaxed_in": "r²SCAN", "starting_structure": "a calculated one from the Open Quantum Materials Database"}, "values": {"electron_mass_mₑ": 0.57, "electron_masses_by_direction_mₑ": {"along a": 0.35, "along b": 0.78, "along c": 0.93}, "electron_density_of_states_mass_mₑ": 0.62, "effective_density_of_conduction_states_at_300_K_per_cm3": 1.2e+19, "conduction_bottom_at": "zone-boundary point k = (0, 1, 0)", "distance_to_the_next_conduction_band_eV": 0.41, "hole_mass_mₑ": 1.0, "hole_masses_by_direction_mₑ": {"along a": 0.7, "along b": 1.3, "along c": 1.3}, "hole_density_of_states_mass_mₑ": 1.3, "effective_density_of_valence_states_at_300_K_per_cm3": 3.8e+19, "valence_top_at": "Γ", "distance_to_the_next_valence_band_eV": 0.0}, "ground_state": {"method": "r²SCAN", "program": "our DFT code", "energy_above_hull_meV_per_atom": 0, "magnetic_order_without_4f_moments": "none"}, "run_times": {"this_property": ["Our DFT code, r²SCAN single point with band energies (12 atoms, 48 k-points, bands at 48 k-points): 46 s on 4 vCPUs (Intel Xeon).", "Our DFT code, r²SCAN single point with band energies, 5 runs (12 atoms, 48 k-points): from 16 s (bands at 181 k-points) to 54 s (bands at 320 k-points) on 16 vCPUs (Intel Xeon), summing to 2.3 min.", "BoltzTraP2, band interpolation and Boltzmann transport (12 atoms, 6 bands, 587 irreducible k-points): 17 s on 4 vCPUs (Intel Xeon).", "Together these used 41 vCPU-minutes."]}}